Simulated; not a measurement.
{"material": "amorphous SiO₂/largely crystalline HfO₂ with an oxide layer of 50% Al and 50% Ta", "family": "dipole layers between amorphous silica and largely crystalline hafnia", "design": {"dopant": "Ta", "codopant": "Al", "share": 50}, "added_cations_1e14_per_cm2": {"Al": 3.63, "Ta": 3.63}, "method": "Learned potentials made this structure. NEP89 quenched the two films, and PET-MAD relaxed them, and then, with every mass set to 25 u, melted the middle of the stack at 5000 K, held it at 3200 K for 4.5 ps, cooled it to 1400 K in 9 ps and then to 100 K, and relaxed it. r²SCAN at 500 eV (PAW, Γ point, dipole correction) then relaxed it for up to 12 steps, towards 0.12 eV/Å. Atoms tagged 0 stayed where the potentials put them, and those tagged 2 moved as one body. The undoped stacks' and crystalline oxides' values were calculated beforehand in the DFT code, with the same PAW files. A threshold shift is the vacuum step of a blank, which is the same stack with a layer of HfO₂, less this stack's.", "check_against_measurements": "This method missed its check: for six elements, differences between mean shifts were 0.32 V off, where 0.25 was allowed and predicting no change gives 0.44. That supports a large change's direction, and not its size. The other quantities are unchecked. Measured with Al alone, in other stacks: +40 mV for each 10¹⁴/cm² (Suarez-Segovia et al., IEEE Electron Device Letters), and +0.12 V for 0.56 nm of its oxide (Zheng et al., IEEE Transactions on Electron Devices, 2022).", "limits": "There is no silicon channel, gate metal or fixed charge, and the layer was put at the interface by hand. The potentials have no explicit long-range electrostatics. PET-MAD's energies favour large dipoles more than r²SCAN's do, so it probably exaggerates differences between layers. The slab's free faces can set its gap. The melt's height is fixed by an assumed volume for each oxide, which the added thickness mostly repeats.", "note": "This is one small glass. Its step scatters from glass to glass by 0.6 to 1.2 V, depending on the layer, so only the mean of many is a prediction. A state's shares are as the DFT code divides it among the atoms, and another division would give other shares.", "zero_of_the_shifts": "The blank only adds HfO₂ to HfO₂, which should shift nothing, yet its vacuum step lies 0.26 ± 0.05 V from that of the stack with no layer, for an unknown cause. So the zero of these shifts is unsure by about that much, and those from the blank were mostly more negative than the measured ones.", "threshold_shift_of_all_cells_V": {"mean": 0.101, "standard_error": 0.066, "cells": 125, "mean_from_the_stack_with_no_layer": 0.368}, "r2SCAN": {"vacuum_step_hafnia_less_silica_eV": -0.635, "slab_gap_eV": 3.681, "highest_filled_state_shares": {"O": 0.96, "Si": 0.0, "Hf": 0.04, "Ta": 0.0, "Al": 0.0}, "lowest_empty_state_shares": {"O": 0.35, "Si": 0.01, "Hf": 0.11, "Ta": 0.53, "Al": 0.0}, "threshold_shift_V": -1.368, "largest_force_left_eV_per_angstrom": 0.118, "dopants": {"Al": {"effective_coordination_number": 4.58, "oxygen_bond_angstrom": 1.82, "share_of_its_oxygens_on_Si": 0.26, "share_of_its_oxygens_on_Hf": 0.63}, "Ta": {"effective_coordination_number": 4.65, "oxygen_bond_angstrom": 1.924, "share_of_its_oxygens_on_Si": 0.32, "share_of_its_oxygens_on_Hf": 0.58}}, "Si_O_Si_bridges": 43, "oxygens_on_one_Si": 10, "O_O_bonds": 0}, "structure_from_the_learned_potentials": {"cell_angstrom": [10.5, 10.5, 30.0], "elements": "O O Si O Si Si Si O O O O Si O O O O O O O Si O Si O Si O Si Si O O Si O Si O O O O O Si O O Si O Si Si O O Si O O O O Si Si O O O Si O Si O O O O O O O O Si O Si Si O Hf O O Hf O Hf O O Hf O Hf O O O O O Hf Hf O O Hf O O O O Hf O O Hf O O O O O O O Hf Hf O O O O Hf O Hf O Hf Hf O O Hf Hf Hf O O Hf O O Hf O Hf O O O O Hf O Hf O O O O O Ta O O O O O O O Ta Al O Ta O O O O O Al O O Ta Al Al", "tags": "011100011011011010010101011011011011110001000101111110110001100010011101221111111222212112211211212112111122122121222221122211212222211122112121111111111111111111111111", "positions_angstrom": [[1.367, 3.552, 9.423], [0.371, 8.626, 12.16], [6.684, 5.193, 9.926], [1.031, 2.506, 16.688], [2.68, 0.043, 7.628], [1.785, 3.06, 7.927], [7.221, 2.867, 6.312], [4.29, 10.062, 13.612], [10.398, 0.737, 11.04], [1.906, 1.447, 7.86], [8.35, 9.817, 11.763], [5.731, 9.736, 12.973], [5.672, 4.278, 9.015], [10.333, 4.097, 14.808], [3.916, 8.155, 11.076], [3.459, 10.0, 8.974], [2.231, 5.135, 13.89], [0.466, 3.497, 7.002], [2.461, 7.602, 8.954], [3.487, 4.822, 12.893], [6.526, 1.433, 5.911], [2.704, 10.394, 13.599], [8.234, 2.994, 7.664], [7.248, 0.03, 10.782], [9.153, 5.465, 6.934], [5.056, 7.203, 11.791], [7.575, 2.871, 11.751], [6.089, 9.77, 7.145], [7.486, 1.625, 10.717], [8.583, 10.197, 13.337], [8.081, 5.749, 9.253], [0.786, 9.886, 11.201], [2.963, 4.342, 11.424], [5.876, 3.805, 6.525], [0.438, 5.077, 11.616], [1.725, 9.29, 14.304], [5.934, 6.402, 10.703], [1.45, 3.908, 11.036], [10.291, 7.312, 8.247], [7.688, 7.738, 7.722], [4.943, 3.433, 7.836], [9.582, 1.015, 13.444], [8.811, 6.591, 8.055], [9.366, 3.856, 6.782], [3.839, 0.305, 6.48], [5.786, 10.371, 11.475], [5.399, 0.698, 6.877], [1.133, 2.67, 12.094], [9.44, 9.116, 14.198], [5.946, 8.142, 12.764], [7.026, 10.337, 13.802], [0.399, 8.545, 13.781], [4.877, 7.103, 16.554], [5.242, 8.067, 8.935], [6.529, 10.008, 16.202], [0.727, 7.022, 14.307], [3.756, 8.474, 9.506], [8.5, 3.417, 5.392], [6.584, 8.789, 8.312], [6.808, 2.63, 13.136], [4.255, 6.217, 12.743], [1.533, 9.385, 7.332], [3.312, 3.668, 7.625], [7.314, 9.8, 9.361], [6.341, 7.209, 15.789], [0.505, 9.265, 9.724], [5.182, 1.82, 8.067], [10.225, 1.865, 12.187], [7.087, 4.233, 11.13], [5.963, 3.545, 14.216], [1.046, 8.33, 8.51], [2.134, 10.458, 12.038], [8.375, 9.429, 23.073], [4.877, 0.364, 24.6], [6.549, 4.217, 19.052], [9.805, 1.218, 17.296], [3.091, 9.209, 19.048], [4.578, 5.124, 19.116], [6.713, 9.548, 19.185], [4.89, 9.109, 20.89], [9.999, 2.435, 20.493], [10.123, 5.296, 22.792], [1.371, 4.177, 23.077], [3.125, 0.041, 22.789], [3.124, 5.288, 22.782], [1.457, 9.076, 21.05], [10.125, 0.046, 22.781], [8.618, 7.628, 16.203], [10.494, 4.389, 16.903], [6.625, 6.764, 24.174], [1.373, 0.363, 24.602], [10.008, 0.706, 19.266], [4.79, 10.321, 18.949], [1.371, 2.805, 24.551], [4.87, 5.646, 17.253], [9.681, 3.009, 18.428], [4.87, 2.806, 24.555], [8.335, 5.231, 19.032], [3.123, 2.762, 22.595], [8.511, 9.128, 20.902], [6.494, 2.641, 20.367], [8.372, 5.616, 24.608], [2.888, 3.926, 19.057], [1.31, 1.304, 20.802], [1.401, 6.541, 20.938], [8.086, 1.352, 20.525], [10.124, 8.019, 22.594], [6.624, 8.018, 22.591], [6.702, 7.873, 20.452], [10.125, 6.766, 24.179], [4.874, 5.615, 24.596], [5.082, 6.62, 20.41], [10.125, 2.77, 22.594], [8.443, 3.869, 20.81], [3.125, 6.761, 24.17], [3.124, 8.014, 22.586], [10.126, 1.513, 24.175], [6.626, 0.045, 22.783], [6.625, 1.511, 24.179], [2.969, 2.462, 20.453], [6.329, 1.565, 18.411], [8.376, 0.363, 24.601], [1.374, 9.428, 23.073], [3.125, 1.511, 24.179], [10.214, 7.562, 20.568], [1.208, 3.854, 20.88], [8.374, 8.058, 24.547], [3.192, 7.763, 20.499], [4.874, 8.056, 24.544], [8.376, 2.805, 24.549], [4.874, 4.173, 23.076], [6.625, 5.292, 22.785], [8.375, 4.18, 23.079], [1.078, 10.456, 17.048], [4.301, 0.667, 16.969], [8.425, 6.541, 20.638], [1.377, 8.056, 24.545], [4.876, 9.427, 23.073], [8.24, 1.811, 16.228], [1.312, 10.173, 19.389], [1.376, 5.615, 24.603], [4.753, 1.33, 20.348], [6.619, 2.766, 22.598], [2.552, 1.095, 14.708], [9.172, 3.075, 11.993], [2.44, 1.177, 16.663], [8.819, 6.091, 13.814], [1.454, 5.58, 16.59], [10.447, 5.439, 18.919], [2.921, 6.354, 19.094], [0.07, 8.614, 18.998], [8.604, 5.135, 16.879], [2.638, 1.267, 18.678], [10.434, 5.338, 13.49], [7.785, 6.074, 15.432], [6.747, 4.801, 14.731], [7.344, 8.492, 17.17], [5.582, 2.514, 15.425], [5.183, 8.327, 17.62], [7.347, 7.064, 18.564], [8.603, 10.044, 17.726], [4.508, 3.774, 13.52], [2.224, 6.321, 15.263], [3.604, 7.269, 15.584], [4.782, 3.834, 20.918], [6.444, 1.306, 16.56], [1.589, 5.231, 19.692], [8.357, 10.335, 19.57]]}, "structure_after_r2SCAN": {"cell_angstrom": [10.5, 10.5, 30.0], "elements": "O O Si O Si Si Si O O O O Si O O O O O O O Si O Si O Si O Si Si O O Si O Si O O O O O Si O O Si O Si Si O O Si O O O O Si Si O O O Si O Si O O O O O O O O Si O Si Si O Hf O O Hf O Hf O O Hf O Hf O O O O O Hf Hf O O Hf O O O O Hf O O Hf O O O O O O O Hf Hf O O O O Hf O Hf O Hf Hf O O Hf Hf Hf O O Hf O O Hf O Hf O O O O Hf O Hf O O O O O Ta O O O O O O O Ta Al O Ta O O O O O Al O O Ta Al Al", "tags": "011100011011011010010101011011011011110001000101111110110001100010011101221111111222212112211211212112111122122121222221122211212222211122112121111111111111111111111111", "positions_angstrom": [[1.367, 3.552, 9.423], [0.185, 8.495, 12.114], [6.701, 5.159, 9.931], [0.717, 1.958, 16.579], [2.68, 0.043, 7.628], [1.785, 3.06, 7.927], [7.221, 2.867, 6.312], [4.212, 9.876, 13.555], [10.311, 0.662, 11.114], [1.906, 1.447, 7.86], [8.282, 9.738, 11.817], [5.676, 9.604, 12.952], [5.672, 4.278, 9.015], [10.185, 3.727, 14.664], [3.897, 8.07, 11.066], [3.459, 10.0, 8.974], [2.04, 4.93, 13.776], [0.466, 3.497, 7.002], [2.461, 7.602, 8.954], [3.372, 4.68, 12.88], [6.526, 1.433, 5.911], [2.611, 10.099, 13.54], [8.234, 2.994, 7.664], [7.236, -0.02, 10.801], [9.153, 5.465, 6.934], [4.993, 7.076, 11.798], [7.503, 2.776, 11.729], [6.089, 9.77, 7.145], [7.552, 1.556, 10.666], [8.516, 10.076, 13.401], [8.081, 5.749, 9.253], [0.668, 9.783, 11.229], [2.897, 4.257, 11.381], [5.876, 3.805, 6.525], [0.303, 4.976, 11.496], [1.708, 8.873, 14.167], [5.906, 6.33, 10.703], [1.381, 3.841, 11.024], [10.291, 7.312, 8.247], [7.688, 7.738, 7.722], [4.943, 3.433, 7.836], [9.541, 0.874, 13.516], [8.811, 6.591, 8.055], [9.366, 3.856, 6.782], [3.839, 0.305, 6.48], [5.77, 10.298, 11.478], [5.399, 0.698, 6.877], [1.04, 2.612, 12.099], [9.37, 8.962, 14.232], [5.903, 8.016, 12.752], [6.94, 10.208, 13.849], [0.266, 8.281, 13.724], [4.604, 6.486, 16.458], [5.242, 8.067, 8.935], [6.148, 9.316, 16.059], [0.424, 6.719, 14.2], [3.756, 8.474, 9.506], [8.5, 3.417, 5.392], [6.584, 8.789, 8.312], [6.525, 2.358, 12.919], [4.211, 6.046, 12.73], [1.533, 9.385, 7.332], [3.312, 3.668, 7.625], [7.314, 9.8, 9.361], [6.066, 6.606, 15.701], [0.505, 9.265, 9.724], [5.182, 1.82, 8.067], [10.162, 1.768, 12.28], [7.15, 4.173, 11.096], [5.71, 3.089, 14.15], [1.046, 8.33, 8.51], [2.055, 10.26, 11.996], [8.068, 8.628, 22.886], [4.57, -0.437, 24.413], [6.252, 3.512, 18.873], [9.488, 0.624, 17.133], [2.774, 8.52, 18.864], [4.291, 4.396, 18.937], [6.454, 8.859, 19.034], [4.592, 8.352, 20.69], [9.702, 1.71, 20.326], [9.815, 4.495, 22.604], [1.064, 3.376, 22.89], [2.818, -0.76, 22.601], [2.816, 4.487, 22.595], [1.144, 8.31, 20.849], [9.818, -0.755, 22.593], [8.369, 7.079, 16.044], [10.28, 3.864, 16.768], [6.318, 5.963, 23.986], [1.066, -0.438, 24.414], [9.721, 0.031, 19.076], [4.506, 9.553, 18.718], [1.063, 2.004, 24.364], [4.55, 4.999, 17.076], [9.316, 2.384, 18.272], [4.563, 2.005, 24.368], [8.041, 4.487, 18.876], [2.816, 1.961, 22.408], [8.231, 8.368, 20.71], [6.196, 1.892, 20.163], [8.065, 4.815, 24.42], [2.592, 3.208, 18.88], [1.012, 0.543, 20.664], [1.117, 5.794, 20.798], [7.784, 0.611, 20.352], [9.816, 7.218, 22.407], [6.317, 7.216, 22.403], [6.407, 7.136, 20.266], [9.818, 5.965, 23.992], [4.567, 4.814, 24.409], [4.796, 5.873, 20.213], [9.818, 1.969, 22.406], [8.13, 3.113, 20.645], [2.818, 5.96, 23.982], [2.817, 7.213, 22.399], [9.818, 0.712, 23.988], [6.319, -0.756, 22.596], [6.318, 0.71, 23.991], [2.674, 1.712, 20.276], [6.099, 0.911, 18.178], [8.068, -0.438, 24.414], [1.067, 8.627, 22.885], [2.817, 0.71, 23.992], [9.918, 6.787, 20.366], [0.908, 3.096, 20.692], [8.066, 7.257, 24.359], [2.889, 7.037, 20.315], [4.566, 7.255, 24.357], [8.069, 2.003, 24.361], [4.566, 3.372, 22.889], [6.318, 4.491, 22.598], [8.067, 3.379, 22.891], [0.749, 9.869, 16.808], [3.981, 0.057, 16.829], [8.105, 5.777, 20.476], [1.069, 7.255, 24.358], [4.568, 8.626, 22.885], [7.959, 1.127, 16.001], [0.99, 9.447, 19.224], [1.069, 4.814, 24.415], [4.458, 0.587, 20.094], [6.312, 1.965, 22.41], [2.308, 0.772, 14.611], [9.071, 2.988, 12.192], [2.111, 0.616, 16.561], [8.53, 5.656, 13.695], [1.126, 5.181, 16.482], [10.174, 4.772, 18.809], [2.626, 5.627, 18.939], [-0.274, 7.915, 18.817], [8.389, 4.553, 16.748], [2.249, 0.597, 18.523], [10.168, 4.992, 13.361], [7.57, 5.543, 15.353], [6.585, 4.233, 14.741], [7.072, 7.869, 17.055], [5.326, 1.918, 15.212], [4.909, 7.651, 17.582], [7.094, 6.38, 18.387], [8.281, 9.435, 17.548], [4.281, 3.545, 13.53], [1.897, 5.992, 15.204], [3.34, 6.824, 15.537], [4.476, 3.068, 20.719], [6.146, 0.639, 16.34], [1.317, 4.5, 19.566], [8.093, 9.618, 19.411]]}, "run_times": ["melt and quench of 2 cells with the learned potential PET-MAD, 64 runs (168 atoms): 2,241 to 5,120 s each on 4 vCPUs (AMD EPYC, Intel Xeon).", "r²SCAN relaxation, 128 runs (168 atoms): 85 to 1,260 s each on 16 vCPUs (AMD EPYC, Intel Xeon).", "HSE06 single point, 3 runs (168 atoms): 426 to 1,190 s each on 16 vCPUs (AMD EPYC, Intel Xeon)."]}